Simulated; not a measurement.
{"formula": "Ba4Mn3O10", "space_group": "Cmce", "property": "dielectric response", "method": {"name": "r²SCAN+U (U = 1.7 eV on Mn) finite displacements for the vibrations and the Born charges, by forces and Berry phases, and HSE06 perturbation theory for the electronic permittivity, at 0 K, in its magnetic order", "program": "dft", "known_error": "In our tests of this method on magnetic insulators in which HSE06 gave a value, most of them with a U, the electronic permittivity was typically 5% from the measured one (12 crystals, whose mean errors reached 10%), and the static one typically 7% (15, many measured at room temperature, whose mean errors reached 21%)."}, "notes": ["Perturbation theory here doesn't take r²SCAN with spin, so the electronic permittivity is HSE06's, on the same structure.", "The indices and the reflectance, at normal incidence, hold well below the gap and above the vibrations, and the polarisability is by Clausius and Mossotti's relation. A single permittivity is a mean over directions, and the single index and the reflectance follow from the mean electronic permittivity. The principal indices are listed lowest first, and the birefringence is their spread.", "Tensors have x along a and y in the plane of a and b, and a Born tensor is that of the atom at its site's listed position, with a row for each direction of the field. An element's sites are numbered in the structure's order.", "The listed frequencies are harmonic, at Γ and transverse, with each degenerate set given once. Stability away from Γ wasn't calculated.", "The remaining notes are on the crystal's structure and ground state.", "In our tests on oxides, the gap in r²SCAN with a U missed measured ones by 0.5 eV on average, and was about as often too wide as too narrow.", "r²SCAN+U can choose the wrong magnetic order, or give one to a crystal that really has none."], "caution": "The crystal's structure or ground state is in some doubt; see the notes after the results.", "values": {"static_permittivity": 19.2, "electronic_permittivity": 4.76, "ionic_permittivity": 14.5, "refractive_index": 2.18, "principal_refractive_indices": [2.121, 2.177, 2.243], "birefringence": 0.122, "reflectance_below_the_gap": 0.138, "electronic_polarisability_Å3_per_formula_unit": 31.7, "static_permittivity_tensor": [[16.1, 0, 0], [0, 16.2, 0], [0, 0, 25.4]], "electronic_permittivity_tensor": [[4.5, 0, 0], [0, 4.74, 0], [0, 0, 5.03]], "born_charges_e": [{"site": "Ba1", "mean": 2.97, "tensor": [[3.12, 0, 0], [0, 2.96, 0.11], [0, 0.33, 2.83]]}, {"site": "Ba2", "mean": 2.89, "tensor": [[2.89, 0, 0], [0, 3.25, 0.82], [0, 0.55, 2.53]]}, {"site": "Mn1", "mean": 3.38, "tensor": [[2.02, 0, 0], [0, 3.4, -1.05], [0, -2.17, 4.72]]}, {"site": "Mn2", "mean": 4.32, "tensor": [[4.34, 0, 0], [0, 3.69, -0.51], [0, -0.8, 4.93]]}, {"site": "O1", "mean": -2.72, "tensor": [[-3.57, 0, 1.8], [0, -1.25, 0], [2.03, 0, -3.34]]}, {"site": "O2", "mean": -2.39, "tensor": [[-1.49, 0, 0], [0, -2.58, -0.14], [0, 0.09, -3.1]]}, {"site": "O3", "mean": -2.31, "tensor": [[-1.72, 0, 0], [0, -3.71, 0.15], [0, 0.01, -1.49]]}, {"site": "O4", "mean": -2.22, "tensor": [[-2.29, -0.33, -0.32], [-0.49, -2.03, 0.24], [-0.19, 0.82, -2.35]]}], "infrared_active_frequencies_cm-1": [65, 69, 69, 103, 108, 108, 128, 133, 145, 151, 155, 166, 175, 195, 229, 242, 266, 288, 295, 304, 332, 347, 351, 399, 402, 406, 424, 426, 435, 464, 464, 511, 525, 548, 577, 591, 594, 602, 606, 635, 721], "permittivity_that_each_adds": [2.04, 0.1, 0.28, 0.09, 0.01, 1.28, 0.3, 0.0, 1.62, 1.28, 0.67, 0.41, 0.8, 0.56, 0.06, 0.04, 0.1, 0.1, 0.01, 0.35, 0.22, 0.06, 1.61, 0.15, 0.04, 0.12, 0.04, 0.03, 0.2, 0.08, 0.08, 0.41, 0.26, 0.49, 0.21, 0.01, 0.02, 0.04, 0.21, 0.05, 0.05], "other_optical_frequencies_cm-1": [67, 70, 72, 79, 79, 94, 100, 111, 114, 115, 117, 124, 124, 136, 137, 160, 163, 175, 180, 187, 197, 215, 217, 248, 260, 264, 287, 289, 294, 295, 309, 346, 350, 351, 361, 371, 373, 403, 411, 411, 431, 431, 435, 444, 453, 488, 518, 528, 534, 543, 554, 558, 578, 604, 604, 641, 661, 744], "highest_polar_longitudinal_frequency_cm-1": 752}, "structure": {"cell": {"a": 5.692, "b": 13.131, "c": 12.782}, "sites": [["Ba", "8f", 0, 0.0385, 0.3587], ["Ba", "8f", 0, 0.2442, 0.111], ["Mn", "4a", 0, 0, 0], ["Mn", "8f", 0, 0.1239, 0.8472], ["O", "8e", 0.25, 0.383, 0.25], ["O", "8f", 0, 0.0331, 0.1447], ["O", "8f", 0, 0.2384, 0.3535], ["O", "16g", 0.2193, 0.1027, 0.9619]], "relaxed_in": "r²SCAN+U (U = 1.7 eV on Mn)", "starting_structure": "a calculated one from the Materials Project"}, "ground_state": {"method": "r²SCAN+U", "program": "dft", "energy_above_hull_meV_per_atom": 0, "magnetic_order": "antiferromagnetic"}, "notes_on_the_results": {"notes": ["Of the 14.5 that the ions add to the mean permittivity, 2.04 comes from the vibration at 65 cm⁻¹ (kinetic energy 72% Ba, 17% O and 11% Mn), 1.62 from that at 145 cm⁻¹ (55% O, 23% Mn and 22% Ba) and 1.61 from that at 351 cm⁻¹ (59% O and 41% Mn). The polar vibrations' mean frequency, weighted by what each adds and taken over inverse squares, is 123 cm⁻¹.", "The lowest optical vibration's kinetic energy is 72% Ba, 17% O and 11% Mn, and the highest one's 94% O.", "The structure's symmetry forbids piezoelectricity.", "For comparison, the crystal was relaxed again and calculated wholly in PBEsol, with a U of 3.9 eV on Mn. Its volume there is 2.0% smaller. That gives a mean electronic permittivity of 5.62 and a static one of 21.1, with the lowest vibration at 61 cm⁻¹. That relaxation, and any run in PBEsol with phonons or Berry phases, count in this record's times, but not in its values.", "The remaining notes are on the crystal's structure and ground state.", "In rougher runs, whose k-points may differ, another magnetic order has nearly the lowest one's energy, and a gap in r²SCAN+U that is about 0.3 eV narrower."]}, "run_times": {"this_property": ["r²SCAN+U finite-difference Γ-point phonons with their ground state (34 atoms, 40 k-points, spin-polarised): 68 min on 16 vCPUs (AMD EPYC).", "r²SCAN+U single point with Berry-phase polarisation, 32 runs (34 atoms, 75 k-points, spin-polarised): 3.5 to 8.0 min each on 16 vCPUs (AMD EPYC), summing to 2.9 h.", "HSE06 single point (34 atoms, 12 k-points, spin-polarised): 72 s on 16 vCPUs (AMD EPYC).", "HSE06 DFPT permittivity and Born charges with their ground state (34 atoms, 12 k-points, spin-polarised): 31 min on 32 vCPUs (AMD EPYC).", "PBEsol+U single point (34 atoms, 24 k-points, spin-polarised): 32 s on 4 vCPUs (AMD EPYC).", "PBEsol+U single point (34 atoms, 80 k-points, spin-polarised): 28 s on 16 vCPUs (AMD EPYC).", "PBEsol+U relaxation (34 atoms, 24 k-points, spin-polarised, 7 steps): 40 s on 16 vCPUs (AMD EPYC).", "PBEsol+U single point with band energies, 3 runs (34 atoms, 80 k-points, spin-polarised): from 31 s (bands at 10 k-points) to 53 s (bands at 63 k-points) on 16 vCPUs (AMD EPYC), summing to 2.2 min.", "PBEsol+U DFPT Γ-point phonons, permittivity and Born charges with their ground state (34 atoms, 48 k-points, 192-point k-mesh for the field's response in a reduced basis, spin-polarised): 92 min on 32 vCPUs (AMD EPYC).", "Together these used 132 vCPU-hours."]}}